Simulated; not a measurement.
{"formula": "C14H18Br2N2O2", "space_group": "P2_1/c", "property": "orbital make-up of the electronic states", "method": {"name": "r²SCAN+rVV10, with Löwdin's projections of the states", "program": "our DFT code", "known_error": "In our tests on 61 crystals, our DFT code and VASP agreed within 0.05 eV on a centre and 1 point on a share nine times in ten, but another choice of orbitals often changes a share by 10 to 60% of itself, and typically moves a centre by 0.1 eV, or by 0.3 for an early metal's d and 0.7 for a metal's p."}, "notes": ["Our DFT code projects the states on free atoms' orbitals, made orthogonal by Löwdin's method, and our own script averages over energy, so counts and shares are approximate.", "A shell's centre is the mean energy of the middle 80% of its filled states, over all its element's atoms, and its marks are the means around their 10% and 90% points. Its count includes its share of the bonds, so a formally empty shell has one too.", "Energies are from the valence-band top, and states are counted down to −12 eV. A shell may have gaps between its marks, so its centre is a mean and needn't be a level. Weight in a distant band can pull a mark far out, and the centre too.", "The shares of the highest filled and the lowest empty state are means over any states that are degenerate with them. Those within 0.3 eV can differ, since a flatter band nearby can outweigh that state.", "The rest of the states lies in shells that aren't named, such as most elements' outer s, or in no orbital, as between the atoms.", "These states are calculated without spin–orbit coupling, which would split Br 4p.", "The remaining notes are on the crystal's structure and ground state.", "In a crystal of molecules, the gap in r²SCAN+rVV10 was typically 35 to 45% narrower than by G₀W₀ in our tests."], "caution": "Some of these results are doubtful; see the notes after them.", "structure": {"cell": {"a": 13.785, "b": 6.329, "c": 9.128, "beta": 105.69}, "sites": [["C", "4e", 0.0189, 0.1974, 0.0708], ["C", "4e", 0.0593, 0.5724, 0.41], ["C", "4e", 0.0793, 0.1248, 0.9807], ["C", "4e", 0.2201, 0.1244, 0.5578], ["C", "4e", 0.2973, 0.5302, 0.8552], ["C", "4e", 0.3149, 0.0485, 0.5165], ["C", "4e", 0.3718, 0.61, 0.1303], ["H", "4e", 0.0321, 0.1492, 0.6243], ["H", "4e", 0.1059, 0.6282, 0.3395], ["H", "4e", 0.1861, 0.1902, 0.8682], ["H", "4e", 0.2539, 0.6772, 0.8424], ["H", "4e", 0.2573, 0.0821, 0.2699], ["H", "4e", 0.3264, 0.7537, 0.1175], ["H", "4e", 0.3696, 0.5655, 0.834], ["H", "4e", 0.3849, 0.5532, 0.2465], ["H", "4e", 0.4432, 0.649, 0.1074], ["O", "4e", 0.2021, 0.0647, 0.6759], ["N", "4e", 0.1609, 0.2404, 0.9574], ["Br", "4e", 0.4025, 0.1894, 0.039]], "relaxed_in": "r²SCAN+rVV10", "starting_structure": "a measured one from the Crystallography Open Database"}, "values": {"filled_shells": {"C 2p": {"electrons_per_atom": 2.7, "centre_eV": -5.06, "lower_mark_eV": -8.9, "upper_mark_eV": -1.9}, "H 1s": {"electrons_per_atom": 0.6, "centre_eV": -5.35, "lower_mark_eV": -9.4, "upper_mark_eV": -3.3}, "O 2p": {"electrons_per_atom": 4.6, "centre_eV": -3.58, "lower_mark_eV": -7.1, "upper_mark_eV": -1.0}, "N 2p": {"electrons_per_atom": 3.5, "centre_eV": -5.91, "lower_mark_eV": -10.0, "upper_mark_eV": -1.1}, "Br 4p": {"electrons_per_atom": 5.1, "centre_eV": -2.0, "lower_mark_eV": -4.9, "upper_mark_eV": -1.2}}, "shares_within_0.3_eV_of_the_valence_band_top_percent": {"C 2p": 57, "N 2p": 25, "O 2p": 12, "Br 4p": 4, "the rest": 2}, "shares_within_0.3_eV_of_the_conduction_band_bottom_percent": {"C 2p": 47, "Br 4p": 22, "O 2p": 11, "H 1s": 4, "N 2p": 4, "the rest": 12}, "shares_of_the_highest_filled_state_percent": {"C 2p": 56, "N 2p": 26, "O 2p": 12, "Br 4p": 4, "the rest": 2}, "shares_of_the_lowest_empty_state_percent": {"C 2p": 50, "Br 4p": 21, "O 2p": 12, "H 1s": 4, "N 2p": 2, "the rest": 11}}, "ground_state": {"method": "r²SCAN+rVV10", "program": "our DFT code", "energy_above_hull_meV_per_atom": 199, "magnetic_order": "none"}, "notes_on_the_results": {"notes": ["What a shell has below the lowest energy that is counted, as in the 2s bands of N, O and F, is left out, so its count can be short. That limit may run through a band here, so the marks and centres of N 2p may depend on it.", "The remaining notes are on the crystal's structure and ground state.", "Its volume ends 7% smaller than in the measured structure from which it began. The calculation leaves out thermal and zero-point expansion."]}, "run_times": {"this_property": ["Our DFT code, r²SCAN+rVV10 single point with density of states (76 atoms, 36 k-points, 315-point k-mesh for the density of states): 78 s on 16 vCPUs (AMD EPYC)."]}}